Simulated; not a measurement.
{"formula": "Na4ScRh3O8", "space_group": "R-3m", "property": "electric field gradients and quadrupole couplings", "method": {"name": "r²SCAN", "program": "dft", "known_error": "In our tests on 74 crystals, 83 quadrupole couplings of various elements lay typically 10% from the measured ones, and within 25% four times in five, though small ones can be far off."}, "notes": ["The gradients are for atoms at rest. Vzz is the tensor's principal value of largest size. A coupling is the size of eQVzz/h, for the isotope's tabulated quadrupole moment Q (Stone, IAEA, INDC(NDS)-0833, 2021). A site's number counts its element's sites in the structure's order.", "The remaining notes are on the crystal's structure and ground state.", "In our tests on compounds of Rh, Ir, Pd, Pt or Au with oxygen or a halogen, the gap in r²SCAN was typically 30 to 50% narrower than HSE06's, which may itself be too wide."], "caution": "Some of these results are doubtful; see the notes after them.", "structure": {"cell": {"a": 6.176, "c": 15.848}, "sites": [["Na", "3a", 0, 0, 0], ["Na", "9e", 0.5, 0, 0], ["Sc", "3b", 0, 0, 0.5], ["Rh", "9d", 0.5, 0, 0.5], ["O", "6c", 0, 0, 0.2321], ["O", "18h", 0.1648, 0.8352, 0.0967]], "relaxed_in": "r²SCAN", "starting_structure": "a calculated one from the Alexandria database"}, "values": {"sites": {"Na1": {"Vzz_1e21_V_per_m2": -1.01, "asymmetry": 0.0, "Vzz_axis": "along c", "isotope": "23Na", "quadrupole_coupling_size_MHz": 2.55, "highest_NQR_line_MHz": 1.27}, "Na2": {"Vzz_1e21_V_per_m2": -0.64, "asymmetry": 0.99, "isotope": "23Na", "quadrupole_coupling_size_MHz": 1.6, "highest_NQR_line_MHz": 0.921}, "Sc": {"Vzz_1e21_V_per_m2": 2.52, "asymmetry": 0.0, "isotope": "45Sc", "quadrupole_coupling_size_MHz": 13.4, "highest_NQR_line_MHz": 2.87}, "Rh": {"Vzz_1e21_V_per_m2": -2.15, "asymmetry": 0.34}, "O1": {"Vzz_1e21_V_per_m2": -3.81, "asymmetry": 0.0, "isotope": "17O", "quadrupole_coupling_size_MHz": 2.36, "highest_NQR_line_MHz": 0.708}, "O2": {"Vzz_1e21_V_per_m2": -9.05, "asymmetry": 0.28, "isotope": "17O", "quadrupole_coupling_size_MHz": 5.6, "highest_NQR_line_MHz": 1.65}}}, "ground_state": {"method": "r²SCAN", "program": "dft", "energy_above_hull_meV_per_atom": 10, "magnetic_order": "none"}, "notes_on_the_results": {"notes": ["Where the asymmetry is near 1, Vzz's sign and axis say little."]}, "run_times": {"this_property": ["r²SCAN single point with electric field gradients (16 atoms, 6×6×6 k-mesh): 15 s on 4 vCPUs (Intel Xeon)."]}}